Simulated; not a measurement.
{"formula": "NaCu2U2S6", "space_group": "P-1", "property": "effective masses", "method": {"name": "r²SCAN without spin–orbit coupling or phonons, as the bare bands' conductivity masses, averaged over each edge's carriers at 300 K", "program": "The DFT code and BoltzTraP2 26.3.1", "known_error": "Our tests don't cover masses that fail their checks, or that are from a gap under 0.1 eV."}, "notes": ["Carrier masses, by BoltzTraP2 on the DFT code's bands in r²SCAN without spin–orbit coupling, whose gap is 0.09 eV. They are averaged over the carriers in all of a band edge's valleys at 300 K, with one relaxation time. Below, k is in the reciprocal axes of the conventional cell. The figures in these notes are only a guide, and aren't given as values.", "In reality an actinide's 5f bands are much changed by spin–orbit coupling and by correlation, which are left out, so the figures for any edge that is made of them are only a rough guide.", "The remaining notes are on the crystal's structure and ground state.", "A partly filled 5f shell has several states in r²SCAN, and a calculation can end in one that is up to 0.1 eV per atom above the lowest, with another gap and another ranking of the magnetic orders.", "The ground state's moments on uranium are the spins alone, without the orbital moments that spin–orbit coupling brings. The real moments on uranium, and their order, may be quite different, or they may vanish.", "r²SCAN puts the filled 5f levels of uranium too high and the empty ones too low, so the real gap may be much wider than r²SCAN's.", "r²SCAN can choose the wrong magnetic order, or give one to a crystal that really has none."], "caution": "Some of these results are doubtful; see the notes after them.", "structure": {"cell": {"a": 6.837, "b": 6.862, "c": 7.156, "alpha": 62.81, "beta": 62.54, "gamma": 63.56}, "sites": [["Na", "1a", 0, 0, 0], ["Cu", "2i", 0.45, 0.7916, 0.6208], ["U", "2i", 0.3245, 0.3332, 0.0019], ["S", "2i", 0.0964, 0.7223, 0.7637], ["S", "2i", 0.2947, 0.5433, 0.2493], ["S", "2i", 0.4379, 0.0601, 0.7589]], "relaxed_in": "r²SCAN", "starting_structure": "a calculated one from the Alexandria database"}, "values": {"electron_mass_mₑ": null, "hole_mass_mₑ": null}, "ground_state": {"method": "r²SCAN", "program": "dft", "energy_above_hull_meV_per_atom": 26, "magnetic_order": "ferromagnetic", "kind_of_order_is_decided_in_this_method": false}, "notes_on_the_results": {"notes": ["Electrons, whose edge lies at the zone-boundary point k = (0.5, 0.5, 0.5): 1.10 mₑ at 6° from b, 3.34 at 21° from a and 19.5 at 2° from the normal to the ab plane, with a harmonic mean of 2.39. Their density-of-states mass, that of one band with both spins which would hold as many carriers as all their valleys do, is 3.45 mₑ. At the edge's own wavevector, the next band of its spin lies 0.20 eV higher. Among the states within 0.1 eV of the edge, that vertical distance falls to about 0.02 eV. The other spin's edge lies about 0.95 eV higher.", "Holes, whose edge lies at a point near k = (0.44, 0.5, 0.11): 0.48 mₑ at 16° from b, 1.87 at 20° from [1−10] and 9.49 at 13° from the normal to the ab plane, with a harmonic mean of 1.11. Their density-of-states mass, that of one band with both spins which would hold as many carriers as all their valleys do, is 1.39 mₑ. At the edge's own wavevector, the next band of its spin lies 0.66 eV lower. Among the states within 0.1 eV of the edge, that vertical distance falls to about 0.55 eV. The other spin's edge lies about 0.84 eV lower.", "With a gap under 0.1 eV the masses are unsure, since a slight error in the levels could close it, or change a light mass greatly.", "The remaining notes are on the crystal's structure and ground state.", "The magnetic order is undecided, since the lowest states are too close to rank with confidence."]}, "run_times": {"this_property": ["r²SCAN single point with band energies, 6 runs (11 atoms, 384 k-points, spin-polarised): from 36 s (bands at 2 k-points) to 1.9 min (bands at 320 k-points) on 16 vCPUs, summing to 7.2 min.", "BoltzTraP2, band interpolation and Boltzmann transport (11 atoms, 4 bands, 640 irreducible k-points): 7 s on 4 vCPUs (Intel Xeon).", "Together these used 1.9 vCPU-hours."]}}